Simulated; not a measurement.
{"formula": "LaAsO4", "space_group": "I4_1/a", "property": "point defect", "of": {"defect": "F on O's site"}, "method": {"name": "HSE06 supercell at one k-point, with the atoms held where r²SCAN left them after a search in PBEsol, and corrected for its size", "program": "VASP 6.6.1, with our DFT code for the band gap and the permittivities, and pydefect 0.10.1 for the correction"}, "notes": ["Charges from +1 to −1 were calculated, in a supercell of 60 atoms whose images lie 10.1 Å apart. There, at one mean-value k-point, away from Γ, VASP relaxed ten defect structures with PBEsol, and then, with r²SCAN, the best at each charge that the defect held. A relaxation stops, often at its first step in the second functional, once it is predicted to gain under 4 meV more in the first or 8 meV in the second, and that gain is counted. One that runs out of steps may have up to 50 meV left. The size correction (after Kumagai and Oba) uses a static permittivity of 12.6 to 15.5 by axis.", "Only the nearest neighbours are listed, so longer bonds may be left out.", "The remaining notes are on the crystal's structure and ground state.", "A real form can lie above another if it is made at high pressure or temperature. DFT can also misrank two forms, as r²SCAN puts rutile above anatase, and hcp Co above bcc.", "The gap in r²SCAN is typically 20 to 30% too narrow, by our tests."], "caution": "Some of these results are doubtful; see the notes after them.", "structure": {"origin_choice": 2, "cell": {"a": 5.189, "c": 11.881}, "sites": [["La", "4a", 0, 0.25, 0.125], ["As", "4b", 0, 0.25, 0.625], ["O", "16f", 0.129, 0.0061, 0.7014]], "relaxed_in": "r²SCAN", "starting_structure": "a calculated one from the Materials Project"}, "values": {"host_band_gap_eV": 6.28, "stable_charges": [1, -1], "transition_levels": [{"charges": "+1/-1", "above_valence_band_eV": 3.5, "below_conduction_band_eV": 2.77}]}, "ground_state": {"method": "r²SCAN", "program": "our DFT code", "energy_above_hull_meV_per_atom": 8, "magnetic_order": "none"}, "notes_on_the_results": {"notes": ["VASP then ran HSE06 on three of the defect's structures and on the perfect cell, with the atoms held. Those are the states that were stable in r²SCAN or might become so, and the hybrid hasn't tested any other charge. The valence-band top is the perfect cell's highest level, moved by r²SCAN's step from its k-point to the true top, and the gap of 6.3 eV is HSE06's by our DFT code.", "As the Fermi level rises through the gap, the defect's charge goes from +1 to −1. (+1/−1) lies 3.50 eV above the valence-band top and 2.77 eV below the conduction-band bottom. It takes more than one electron at once (negative U), and there the charge 0 lies 0.29 eV higher.", "Counting from the valence-band top, the study from r²SCAN's energies, in the same gap, has (+1/−1) at 3.42 eV.", "At a charge of +1, it has 1 As at 1.85 Å and 2 La at 2.68 to 2.74 Å, where O had 1 As at 1.70 Å and 2 La at 2.51 to 2.54 Å. At a charge of −1, it has 2 La at 2.27 to 2.29 Å, 2 O at 2.51 Å and 1 As at 2.52 Å, where O had 1 As at 1.70 Å and 2 La at 2.51 to 2.54 Å, and lies 0.9 Å off the site.", "Much of the conduction-band bottom lies on La, whose 4f levels r²SCAN misplaces, so the defect's levels are less sure than usual.", "HSE06 often makes so wide a gap too narrow, by a few tenths of an eV or, in the widest, by over 2 eV, so levels may lie further from one edge or both than is given, and one just inside the true gap may be missed.", "The remaining notes are on the crystal's structure and ground state.", "The crystal lies 8 meV per atom above another structure of this formula, one from the Materials Project in space group P2_1/c."], "on_the_method": {"known_error": "Twenty donors' levels were 0.13 eV from measured ones on average, but the eight deeper than 0.1 eV were 0.3 off and the worst 1.2."}}, "run_times": {"this_property": ["Our DFT code, r²SCAN single point (12 atoms, 75 k-points): 8 s on 4 vCPUs (Intel Xeon).", "Our DFT code, HSE06 single point with band energies (12 atoms, 32 k-points, bands at 4 k-points): 36 s on 16 vCPUs (Intel Xeon).", "Our DFT code, r²SCAN single point with band energies (12 atoms, 128 k-points, bands at 4 k-points): 7 s on 4 vCPUs (Intel Xeon).", "Our DFT code, r²SCAN DFPT Γ-point phonons, permittivity and Born charges with their ground state (12 atoms, 75 k-points, further k-points of its own for the field's response): 13 s on 16 vCPUs (AMD EPYC).", "pydefect, finite-size charge corrections, 11 runs: 2 to 3 s each on 4 vCPUs (AMD EPYC), summing to 27 s.", "Its runs, timed or not, include those on the perfect crystal, and the semilocal search for the defect's structures."]}}